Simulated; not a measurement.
{"formula": "BaBSe3", "space_group": "P2_1/c", "property": "spin–orbit splittings at the band edges", "method": {"name": "r²SCAN with spin–orbit coupling", "program": "dft", "known_error": "In our tests on 11 semiconductors with no atom heavier than tellurium, r²SCAN's split-off energies were typically 5% under the measured ones (in Carrier and Wei, arXiv:cond-mat/0403409), while its gaps are usually too narrow, and its spin splittings have had only one test against measurement (Sakano et al., arXiv:1205.3005)."}, "notes": ["The bands, and so the gap, were made self-consistent with spin–orbit coupling, with no atom moved.", "The crystal has an inversion, which with time reversal keeps every level twofold, so no band's spins are split.", "Coordinates of k are in the reciprocal axes of the conventional cell.", "The remaining notes are on the crystal's structure and ground state.", "The gap in r²SCAN+rVV10 is typically 20 to 30% too narrow, by our tests."], "structure": {"cell": {"a": 8.208, "b": 6.921, "c": 12.024, "beta": 127.72}, "sites": [["Ba", "4e", 0.2249, 0.2126, 0.1441], ["B", "4e", 0.3131, 0.7169, 0.491], ["Se", "4e", 0.1463, 0.5212, 0.3539], ["Se", "4e", 0.2637, 0.7, 0.123], ["Se", "4e", 0.4386, 0.1655, 0.4836]], "relaxed_in": "r²SCAN+rVV10", "starting_structure": "a calculated one from the Alexandria database"}, "values": {"r²SCAN_gap_without_the_coupling_eV": 1.54, "r²SCAN_gap_with_the_coupling_eV": 1.53, "valence_top_at": "Γ", "conduction_bottom_at": "zone-boundary point k = (0.5, 0, 0)", "valence_spin_splitting_meV": 0, "valence_spin_splitting_coefficient_α_eV_Å": 0, "conduction_spin_splitting_meV": 0, "conduction_spin_splitting_coefficient_α_eV_Å": 0}, "ground_state": {"method": "r²SCAN+rVV10", "program": "dft", "energy_above_hull_meV_per_atom": 59, "magnetic_order": "none"}, "notes_on_the_results": {"notes": ["Without the coupling, neither edge is a threefold level that lies clear of the other bands, so no split-off energy is given."]}, "run_times": {"this_property": ["r²SCAN single point (20 atoms, 24 k-points): 12 s on 4 vCPUs (AMD EPYC).", "r²SCAN single point (20 atoms, 72 k-points): 14 s on 16 vCPUs (AMD EPYC).", "r²SCAN single point with band energies, 3 runs (20 atoms, 24 k-points): from 12 s (bands at 26 k-points) to 26 s (bands at 69 k-points) on 16 vCPUs (AMD EPYC), summing to 52 s.", "r²SCAN+SOC single point with band energies (20 atoms, 24 k-points, with a search for the band edges over many further k-points): 31 s on 16 vCPUs (AMD EPYC).", "Together these used 27 vCPU-minutes."]}}